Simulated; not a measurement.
{"formula": "NiRuGe2", "space_group": "Pmc2_1", "property": "plasma frequency and Fermi velocity", "method": {"name": "r²SCAN", "program": "The DFT code and BoltzTraP2 26.3.1", "known_error": "In our tests on 28 metals, its plasma frequencies missed the measured ones by 13% in the median and were mostly too high, most of all in the magnets Fe and FeSn, at 1.7 and 2.6 times the measured."}, "notes": ["BoltzTraP2 interpolated the bands from 780 irreducible k-points. The sums over the Fermi surface are at 300 K, without spin–orbit coupling. The plasma frequency is Drude's, unscreened. All electrons are taken to have one mean free path λ, which isn't calculated. Correlations that make electrons heavier are left out."], "caution": "Some of these results are doubtful; see the notes after them.", "structure": {"cell": {"a": 3.161, "b": 6.19, "c": 5.722}, "sites": [["Ni", "2a", 0, 0.0537, 0], ["Ru", "2b", 0.5, 0.4412, 0.006], ["Ge", "2a", 0, 0.3059, 0.3101], ["Ge", "2b", 0.5, 0.1758, 0.6923]], "relaxed_in": "r²SCAN", "starting_structure": "a calculated one from the Open Quantum Materials Database"}, "values": {"plasma_frequency_eV": 1.22, "rms_fermi_velocity_1e5_m_per_s": 2.37, "resistivity_times_mean_free_path_1e-16_ohm_m2": 85.0, "lowest_plasma_frequency_eV": 1.05, "highest_plasma_frequency_eV": 1.5, "resistivity_times_mean_free_path_along_best_axis_1e-16_ohm_m2": 64.0, "resistivity_times_mean_free_path_along_worst_axis_1e-16_ohm_m2": 106}, "ground_state": {"method": "r²SCAN", "program": "dft", "energy_above_hull_meV_per_atom": 31, "magnetic_order": "none"}, "notes_on_the_results": {"notes": ["The plasma frequency is 1.50 eV along c, 1.06 along a and 1.05 along b, with a root mean square of 1.22. On their own k-mesh, these sums have 0.14 states per eV and atom at the Fermi level.", "The resistivity times λ is 64.0 × 10⁻¹⁶ Ω m² along c, 97.1 along a and 106 along b, with a harmonic mean of 85.0.", "In this method it has few carriers, whose number rests on a slight overlap of the bands, so these figures are only rough."]}, "run_times": {"this_property": ["r²SCAN single point with band energies (8 atoms, 400 k-points, bands at 126 k-points): 32 s on 4 vCPUs (AMD EPYC).", "r²SCAN single point with band energies, 4 runs (8 atoms, 400 k-points): from 16 s (bands at 315 k-points) to 18 s (bands at 320 k-points) on 16 vCPUs (AMD EPYC), summing to 69 s.", "BoltzTraP2, band interpolation and Boltzmann transport, 3 runs (8 atoms): from 2 s (4 bands, 126 irreducible k-points) to 4 s (5 bands, 780 irreducible k-points) on 4 vCPUs (Intel Xeon), summing to 9 s.", "Together these used 21 vCPU-minutes."]}}